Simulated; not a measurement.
{"formula": "FeGe", "space_group": "P2_13", "property": "sound speeds, the Debye temperature, and rough estimates of the thermal conductivity", "method": {"name": "Christoffel's equation for sound, starting from the crystal as relaxed in r²SCAN+D4", "program": "dft", "run_in": "r²SCAN+D4", "by_quantity": ["Debye temperature, longitudinal speed of sound, transverse speed of sound: r²SCAN+D4, from the elastic constants"], "in_general": "The elastic constants, from strained cells in the ground state's own method, give the speeds and the Debye temperature. Cahill's model gives the conductivity of a glass, and Slack's formula a rough one for the crystal, with no scattering calculated and the anharmonicity guessed from Poisson's ratio. In our test on 51 measured crystals, with r²SCAN's elastic constants, Slack's was typically off by a factor of 2.6, either way. The ground state's own program gives the stresses. Our own scripts fit the elastic constants to them, and apply the published formulas."}, "values": {"longitudinal_sound_speed_of_a_polycrystal_in_km/s": 5.29, "shear_sound_speed_of_a_polycrystal_in_km/s": 3.11, "Debye_mean_of_the_sound_speeds_in_km/s": 3.44, "highest_sound_speed_in_any_direction_in_km/s": 5.38, "lowest_sound_speed_in_any_direction_in_km/s": 2.94, "acoustic_impedance_of_a_polycrystal_in_MRayl": 44.5, "Debye_temperature_from_the_elastic_constants_in_K": 439, "least_lattice_thermal_conductivity_at_300_K_by_Cahill's_model_in_W/(m_K)": 1.04, "lattice_thermal_conductivity_at_300_K_by_Slack's_formula_in_W/(m_K)": null}, "structure": {"cell": {"a": 4.663}, "sites": [["Fe", "4a", 0.114, 0.114, 0.114], ["Ge", "4a", 0.407, 0.407, 0.407]], "relaxed_in": "r²SCAN+D4", "starting_structure": "a measured one from the Crystallography Open Database"}, "notes_on_the_results": {"notes": ["Sound, from the elastic constants by the DFT code's r²SCAN+D4: in a polycrystal 5.29 km/s lengthwise and 3.11 in shear, from a bulk modulus of 127 GPa, a shear modulus of 81.2 GPa and a density of 8.41 g/cm³. Its acoustic impedance is 44.5 MRayl.", "The three waves' speeds in km/s are 5.16, 3.22 and 3.22 along a. Over all directions they range from 2.94 to 5.38.", "Debye temperature: 439 K, from a mean speed of 3.44 km/s, which is over the single crystal's directions and weights the slowest waves most.", "Cahill's model gives 1.04 W/(m K) at 300 K for the conductivity that its lattice would have as a glass, which is roughly the least that it could have.", "In r²SCAN+D4 it is a metal, whose electrons carry and scatter heat, so Slack's estimate is left out.", "A scan of these strained cells with the program dftd4 found no sharp step in D4."]}, "run_times": {"this_calculation": ["r²SCAN+D4 relaxation in a fixed cell for the elastic constants, 9 runs (16 atoms, 605 k-points, spin-polarised): from 4.1 min (3 steps) to 14 min (5 steps) on 16 vCPUs, summing to 73 min.", "dftd4, D4 dispersion coefficients under strain (16 atoms): 1 s on 4 vCPUs (Intel Xeon).", "Together these used 19 vCPU-hours."]}}